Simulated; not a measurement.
{"formula": "Na2MnAuBr6", "space_group": "P1", "property": "electric field gradients and quadrupole couplings", "method": {"name": "r²SCAN+U+rVV10 (U = 1.7 eV on Mn)", "program": "dft", "known_error": "These runs use the DFT code's usual PAW data, as the ground state did."}, "notes": ["The gradients are for atoms at rest. Vzz is the tensor's principal value of largest size. A coupling is the size of eQVzz/h, for the isotope's tabulated quadrupole moment Q (Stone, IAEA, INDC(NDS)-0833, 2021). A site's number counts its element's sites in the structure's order.", "Spin–orbit coupling is left out, which can move the gradients at and beside Au. In our tests it moved some heavy elements' by next to nothing, and Bi's in Bi₂Se₃ by over half.", "The gradients are those of the magnetic state, whose order, uneven filling of the orbitals or slight distortion can give a site a gradient or an asymmetry that the structure's symmetry forbids. Where it makes a site's atoms differ, the largest is given. An NQR line leaves out the hyperfine field of that order, which would split it.", "The remaining notes are on the crystal's structure and ground state.", "In our tests on five chlorides and bromides, the gap in r²SCAN with a U was up to 1.5 eV too narrow.", "r²SCAN+U+rVV10 can choose the wrong magnetic order, or give one to a crystal that really has none."], "caution": "Some of these results are doubtful; see the notes after them.", "structure": {"cell": {"a": 7.082, "b": 6.935, "c": 7.221, "alpha": 65.2, "beta": 63.85, "gamma": 65.12}, "sites": [["Na", "1a", 0, 0, 0], ["Na", "1a", 0.4255, 0.4837, 0.5896], ["Mn", "1a", 0.6549, 0.6854, 0.9433], ["Au", "1a", 0.2316, 0.1313, 0.2422], ["Br", "1a", 0.3172, 0.5576, 0.191], ["Br", "1a", 0.4206, 0.0392, 0.7316], ["Br", "1a", 0.5938, 0.8704, 0.2356], ["Br", "1a", 0.7771, 0.4243, 0.7296], ["Br", "1a", 0.854, 0.306, 0.2478], ["Br", "1a", 1.0007, 0.7973, 0.7222]], "relaxed_in": "r²SCAN+U+rVV10 (U = 1.7 eV on Mn)", "starting_structure": "a calculated one from the Alexandria database"}, "values": {"sites": {"Na1": {"Vzz_1e21_V_per_m2": 0.52, "asymmetry": 0.59, "isotope": "23Na", "quadrupole_coupling_size_MHz": 1.31, "highest_NQR_line_MHz": 0.691}, "Na2": {"Vzz_1e21_V_per_m2": 0.54, "asymmetry": 0.39, "isotope": "23Na", "quadrupole_coupling_size_MHz": 1.35, "highest_NQR_line_MHz": 0.691}, "Mn": {"Vzz_1e21_V_per_m2": -1.33, "asymmetry": 0.21, "isotope": "55Mn", "quadrupole_coupling_size_MHz": 10.6, "highest_NQR_line_MHz": 3.15}, "Au": {"Vzz_1e21_V_per_m2": -29.9, "asymmetry": 0.26, "Vzz_axis": "towards a neighbouring Br", "isotope": "197Au", "quadrupole_coupling_size_MHz": 396, "highest_NQR_line_MHz": 200}, "Br1": {"Vzz_1e21_V_per_m2": 31.6, "asymmetry": 0.07, "isotope": "79Br", "quadrupole_coupling_size_MHz": 236, "highest_NQR_line_MHz": 118}, "Br2": {"Vzz_1e21_V_per_m2": 14.5, "asymmetry": 0.33, "isotope": "79Br", "quadrupole_coupling_size_MHz": 108, "highest_NQR_line_MHz": 55.0}, "Br3": {"Vzz_1e21_V_per_m2": -25.2, "asymmetry": 0.96, "isotope": "79Br", "quadrupole_coupling_size_MHz": 188, "highest_NQR_line_MHz": 107}, "Br4": {"Vzz_1e21_V_per_m2": 29.8, "asymmetry": 0.31, "isotope": "79Br", "quadrupole_coupling_size_MHz": 223, "highest_NQR_line_MHz": 113}, "Br5": {"Vzz_1e21_V_per_m2": 36.4, "asymmetry": 0.07, "isotope": "79Br", "quadrupole_coupling_size_MHz": 272, "highest_NQR_line_MHz": 136}, "Br6": {"Vzz_1e21_V_per_m2": 33.3, "asymmetry": 0.08, "isotope": "79Br", "quadrupole_coupling_size_MHz": 249, "highest_NQR_line_MHz": 124}}}, "ground_state": {"method": "r²SCAN+U+rVV10", "program": "dft", "energy_above_hull_meV_per_atom": 123, "magnetic_order": "ferromagnetic"}, "notes_on_the_results": {"notes": ["By Löwdin's projections in the DFT code, Au's d orbitals hold 9.72 electrons, and dxy + dx²−y² − (dxz + dyz)/2 − dz² is +0.22, with z along the axis of Vzz. These counts move charge from anions to cations, so they compare only between sites with like neighbours, and to about 0.03 electron. A positive imbalance makes Vzz more positive, but uneven p orbitals, which aren't counted, often outweigh it.", "The gradient at Au is less sure than the known error says. Those of linear gold(I) were 11 to 38% too small, and those of square-planar gold(III) up to 1.9 mm/s off, most of all where the measured one is near zero.", "Where the asymmetry is near 1, Vzz's sign and axis say little.", "The remaining notes are on the crystal's structure and ground state.", "The crystal's relaxation moved far from the starting structure.", "The electrons with a U may settle in several states, and this is the lowest that a search found in this cell."]}, "run_times": {"this_property": ["r²SCAN+U+rVV10 single point with electric field gradients (10 atoms, 192 k-points, spin-polarised): 98 s on 4 vCPUs (Intel Xeon).", "r²SCAN+U+rVV10 single point (10 atoms, 192 k-points, spin-polarised): 92 s on 16 vCPUs (Intel Xeon).", "Together these used 31 vCPU-minutes."]}}